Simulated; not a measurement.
{"formula": "Li4MgBr6", "space_group": "Cc", "property": "electric field gradients and quadrupole couplings", "method": {"name": "r²SCAN+rVV10", "program": "dft", "known_error": "In our tests on 74 crystals, 83 quadrupole couplings of various elements lay typically 10% from the measured ones, and within 25% four times in five, though small ones can be far off."}, "notes": ["The gradients are for atoms at rest. Vzz is the tensor's principal value of largest size. A coupling is the size of eQVzz/h, for the isotope's tabulated quadrupole moment Q (Stone, IAEA, INDC(NDS)-0833, 2021). A site's number counts its element's sites in the structure's order.", "The remaining notes are on the crystal's structure and ground state.", "The gap of a halide in r²SCAN+rVV10 is typically 25 to 35% too narrow, by our tests."], "caution": "Some of these results are doubtful; see the notes after them.", "values": {"sites": {"Li1": {"Vzz_1e21_V_per_m2": 0.081, "asymmetry": 0.65, "isotope": "7Li", "quadrupole_coupling_size_MHz": 0.078, "highest_NQR_line_MHz": 0.042}, "Li2": {"Vzz_1e21_V_per_m2": 0.046, "asymmetry": 0.56, "isotope": "7Li", "quadrupole_coupling_size_MHz": 0.045, "highest_NQR_line_MHz": 0.023}, "Li3": {"Vzz_1e21_V_per_m2": -0.043, "asymmetry": 0.89, "isotope": "7Li", "quadrupole_coupling_size_MHz": 0.041, "highest_NQR_line_MHz": 0.023}, "Li4": {"Vzz_1e21_V_per_m2": 0.114, "asymmetry": 0.14, "isotope": "7Li", "quadrupole_coupling_size_MHz": 0.11, "highest_NQR_line_MHz": 0.055}, "Mg": {"Vzz_1e21_V_per_m2": 0.69, "asymmetry": 0.19, "isotope": "25Mg", "quadrupole_coupling_size_MHz": 3.3, "highest_NQR_line_MHz": 0.982}, "Br1": {"Vzz_1e21_V_per_m2": 6.04, "asymmetry": 0.84, "Vzz_axis": "at 66° to its shortest bond (to Li)", "isotope": "79Br", "quadrupole_coupling_size_MHz": 45.1, "highest_NQR_line_MHz": 25.0}, "Br2": {"Vzz_1e21_V_per_m2": 11.3, "asymmetry": 0.38, "Vzz_axis": "towards a neighbouring Mg", "isotope": "79Br", "quadrupole_coupling_size_MHz": 84.5, "highest_NQR_line_MHz": 43.2}, "Br3": {"Vzz_1e21_V_per_m2": -6.39, "asymmetry": 0.58, "Vzz_axis": "at 79° to its shortest bond (to Li)", "isotope": "79Br", "quadrupole_coupling_size_MHz": 47.7, "highest_NQR_line_MHz": 25.1}, "Br4": {"Vzz_1e21_V_per_m2": -12.6, "asymmetry": 0.43, "Vzz_axis": "at 84° to its shortest bond (to Mg)", "isotope": "79Br", "quadrupole_coupling_size_MHz": 93.7, "highest_NQR_line_MHz": 48.3}, "Br5": {"Vzz_1e21_V_per_m2": 9.9, "asymmetry": 0.57, "Vzz_axis": "at 17° to its shortest bond (to Mg)", "isotope": "79Br", "quadrupole_coupling_size_MHz": 73.9, "highest_NQR_line_MHz": 38.9}, "Br6": {"Vzz_1e21_V_per_m2": 9.66, "asymmetry": 0.72, "Vzz_axis": "at 14° to its shortest bond (to Mg)", "isotope": "79Br", "quadrupole_coupling_size_MHz": 72.1, "highest_NQR_line_MHz": 39.0}}}, "structure": {"cell": {"a": 12.126, "b": 7.337, "c": 13.298, "beta": 103.51}, "sites": [["Li", "4a", 0, 0.0575, 0], ["Li", "4a", 0.1149, 0.2339, 0.7849], ["Li", "4a", 0.1513, 0.4139, 0.4912], ["Li", "4a", 0.3342, 0.2068, 0.1527], ["Mg", "4a", 0.4223, 0.2359, 0.7349], ["Br", "4a", 0.0153, 0.2532, 0.5772], ["Br", "4a", 0.1127, 0.406, 0.2934], ["Br", "4a", 0.1703, 0.249, 1.0071], ["Br", "4a", 0.2855, 0.0258, 0.7858], ["Br", "4a", 0.3461, 0.256, 0.5444], ["Br", "4a", 0.4284, 0.4447, 0.3025]], "relaxed_in": "r²SCAN+rVV10", "starting_structure": "a calculated one from the Alexandria database"}, "ground_state": {"method": "r²SCAN+rVV10", "program": "dft", "energy_above_hull_meV_per_atom": 76, "magnetic_order": "none"}, "notes_on_the_results": {"notes": ["By Löwdin's projections, Br2's p orbital along the axis of Vzz holds 1.86 electrons, and the two across it 1.93 each on average; Br4's p orbital along the axis of Vzz holds 1.96 electrons, and the two across it 1.88 each on average; Br5's p orbital along the axis of Vzz holds 1.86 electrons, and the two across it 1.93 each on average. These counts move charge from anions to cations, so they compare only between sites with like neighbours, and to about 0.03 electron. In our tests an imbalance of under 0.2 electron followed the gradient poorly.", "Where the asymmetry is near 1, Vzz's sign and axis say little.", "The remaining notes are on the crystal's structure and ground state.", "The crystal's relaxation moved far from the starting structure."]}, "run_times": {"this_property": ["r²SCAN+rVV10 single point with electric field gradients (22 atoms, 72 k-points): 23 s on 16 vCPUs (Intel Xeon).", "r²SCAN+rVV10 single point (22 atoms, 72 k-points): 17 s on 16 vCPUs (Intel Xeon).", "Together these used 11 vCPU-minutes."]}}